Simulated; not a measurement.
{"formula": "ScSb3Te6", "space_group": "R-3m", "property": "point defect", "of": {"defect": "interstitial H"}, "method": {"name": "DD-RSH-CAM supercell at one k-point, with the atoms relaxed from where r²SCAN+rVV10 left them after a search in PBEsol, and corrected for its size, with r²SCAN+rVV10's changes of energy in a larger supercell of 120 atoms", "program": "VASP 6.6.1, with our DFT code for the band gap and the permittivities, and pydefect 0.10.1 for the correction", "known_error": "Hydrogen's levels were 0.13 eV from measured ones on average in eight semiconductors; those tests had no larger supercell and no relaxation in the hybrid."}, "notes": ["Charges from +1 to −1 were calculated, in a supercell of 60 atoms whose images lie 11.5 Å apart. There, at one mean-value k-point, away from Γ, VASP relaxed 25 defect structures with PBEsol, and then, with r²SCAN+rVV10, the best at each charge that the defect held. A relaxation stops, often at its first step in the second functional, once it is predicted to gain under 4 meV more in the first or 8 meV in the second, and that gain is counted. One that runs out of steps may have up to 50 meV left. The size correction (after Kumagai and Oba) uses a static permittivity of 17 to 76 by axis.", "Only its likeliest places were calculated, so a lower one may have been missed. Only the nearest neighbours are listed, so longer bonds may be left out.", "The remaining notes are on the crystal's structure and ground state.", "Without spin–orbit coupling, a narrow gap in r²SCAN+rVV10 of a compound of Sb, Te, Hg or Tl can be too wide as well as too narrow."], "values": {"host_band_gap_eV": 0.94, "stable_charges": [1, -1], "transition_levels": [{"charges": "+1/-1", "above_valence_band_eV": 0.67, "below_conduction_band_eV": 0.26}]}, "structure": {"cell": {"a": 8.486, "c": 31.159}, "sites": [["Sc", "6c", 0, 0, 0.3897], ["Sb", "18h", 0.166, 0.834, 0.9348], ["Te", "3a", 0, 0, 0], ["Te", "6c", 0, 0, 0.2133], ["Te", "9e", 0.5, 0, 0], ["Te", "18h", 0.1575, 0.8425, 0.5524]], "relaxed_in": "r²SCAN+rVV10", "starting_structure": "an ordered model of a disordered alloy, made by putting other elements into a structure from the Materials Project or the Crystallography Open Database and relaxing it with the learned potential PET-OMat"}, "ground_state": {"method": "r²SCAN+rVV10", "program": "our DFT code", "energy_above_hull_meV_per_atom": 8, "magnetic_order": "none"}, "notes_on_the_results": {"notes": ["VASP then relaxed the perfect cell and three of the defect's structures in DD-RSH-CAM, on the same lattice but without dispersion forces. The perfect cell's atoms moved by up to 0.07 Å, which gained 0.11 eV, and the defect's structures were given the same moves beforehand. The valence-band top is the perfect cell's highest level, moved by r²SCAN's step from its k-point to the true top. The gap of 0.94 eV is DD-RSH-CAM's by our DFT code on r²SCAN's structure, plus the 0.04 eV by which relaxing widened it at the cell's k-point. These values leave out spin–orbit coupling, which narrows the ground state's gap by 0.08 eV. DD-RSH-CAM's share of exact exchange falls from 100% at short range to 5% at long range, which is the inverse of the crystal's electronic permittivity, and is half way between at 0.4 Å.", "With r²SCAN+rVV10, VASP also relaxed the states that are stable or nearly so in a larger supercell, of 120 atoms whose images lie 16.6 Å apart, and corrected them likewise. That changed their energies by −0.01 eV at +1, −0.20 eV at 0 and +0.09 eV at −1. DD-RSH-CAM wasn't run in that cell, and its energies at those charges are given the same changes.", "As the Fermi level rises through the gap, the defect's charge goes from +1 to −1. (+1/−1) lies 0.67 eV above the valence-band top and 0.26 eV below the conduction-band bottom. It takes more than one electron at once (negative U), and there the charge 0 lies 0.26 eV higher by a hydrogen-like estimate.", "Counting from the valence-band top, the study from r²SCAN+rVV10's energies, in HSE06's gap of 1.0 eV, has (+1/−1) at 0.65 eV. That puts (+1/−1) 0.33 eV below HSE06's conduction-band bottom.", "At a charge of +1, it has 1 Te at 1.72 Å. At a charge of −1, it has 1 Sb at 1.93 Å and 1 Sc at 1.97 Å.", "The defect's own relaxation in DD-RSH-CAM gained 0.06 eV at +1, 0.03 eV at 0 and 0.03 eV at −1.", "From H₂ gas at 1000 K and 1 bar, whatever else that would form, H⁺ costs 1.05 eV with the Fermi level at the valence-band top."]}, "run_times": {"this_property": ["Our DFT code, r²SCAN DFPT permittivity and Born charges with their ground state (20 atoms, 108 k-points, 256-point k-mesh for the density and further k-points of its own for the field's response): 7.1 min on 16 vCPUs (AMD EPYC).", "Our DFT code, RPA@r²SCAN dielectric matrix at one q-point with its ground state (20 atoms, 1 k-point, 2,702 empty bands, 100 eV screening cutoff): 66 s on 16 vCPUs (AMD EPYC).", "Our DFT code, DD-RSH-CAM single point (20 atoms, 25 k-points): 2.6 min on 16 vCPUs (AMD EPYC).", "Our DFT code, DD-RSH-CAM's screened stand-in single point with band energies (20 atoms, 25 k-points, bands at 4 k-points): 3.3 min on 32 vCPUs (AMD EPYC).", "Our DFT code, r²SCAN single point (20 atoms, 16 k-points): 10 s on 4 vCPUs (AMD EPYC).", "Our DFT code, r²SCAN single point (20 atoms, 108 k-points): 12 s on 16 vCPUs (AMD EPYC).", "Our DFT code, r²SCAN single point with band energies, 2 runs (20 atoms, 49 k-points): 12 s (bands at 19 k-points) and 15 s (bands at 39 k-points) on 16 vCPUs (AMD EPYC).", "Our DFT code, r²SCAN single point with band energies (20 atoms, 36 k-points, bands at 4 k-points): 14 s on 4 vCPUs (AMD EPYC).", "Our DFT code, HSE06 single point with band energies (20 atoms, 25 k-points, bands at 4 k-points): 2.4 min on 32 vCPUs (AMD EPYC).", "Our DFT code, r²SCAN DFPT Γ-point phonons, permittivity and Born charges with their ground state (20 atoms, 49 k-points, 196-point k-mesh for the density and further k-points of its own for the field's response): 9.3 min on 16 vCPUs (AMD EPYC).", "pydefect, finite-size charge corrections, 28 runs: 2 to 3 s each on 4 vCPUs, summing to 64 s.", "Its runs, timed or not, include those on the perfect crystal, and the semilocal search for the defect's structures."]}}